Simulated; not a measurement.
{"formula": "K2BaSrBr6", "space_group": "P2_1/c", "property": "electric field gradients and quadrupole couplings", "method": {"name": "r²SCAN+rVV10", "program": "dft", "known_error": "In our tests on 74 crystals, 83 quadrupole couplings of various elements lay typically 10% from the measured ones, and within 25% four times in five, though small ones can be far off."}, "notes": ["The gradients are for atoms at rest. Vzz is the tensor's principal value of largest size. A coupling is the size of eQVzz/h, for the isotope's tabulated quadrupole moment Q (Stone, IAEA, INDC(NDS)-0833, 2021). A site's number counts its element's sites in the structure's order.", "The remaining notes are on the crystal's structure and ground state.", "The gap of a halide in r²SCAN+rVV10 is typically 25 to 35% too narrow, by our tests."], "caution": "Some of these results are doubtful; see the notes after them.", "structure": {"cell": {"a": 7.72, "b": 8.491, "c": 13.711, "beta": 123.82}, "sites": [["K", "4e", 0.2879, 0.0922, 0.7515], ["Ba", "2a", 0, 0, 0], ["Sr", "2d", 0.5, 0, 0.5], ["Br", "4e", 0.1092, 0.0621, 0.2583], ["Br", "4e", 0.2559, 0.6807, 0.0733], ["Br", "4e", 0.4082, 0.1937, 0.0757]], "relaxed_in": "r²SCAN+rVV10", "starting_structure": "a calculated one from the Alexandria database"}, "values": {"sites": {"K": {"Vzz_1e21_V_per_m2": -1.14, "asymmetry": 0.77, "isotope": "39K", "quadrupole_coupling_size_MHz": 1.67, "highest_NQR_line_MHz": 0.913}, "Ba": {"Vzz_1e21_V_per_m2": -1.62, "asymmetry": 0.62, "isotope": "137Ba", "quadrupole_coupling_size_MHz": 9.23, "highest_NQR_line_MHz": 4.9}, "Sr": {"Vzz_1e21_V_per_m2": 1.01, "asymmetry": 0.92, "isotope": "87Sr", "quadrupole_coupling_size_MHz": 7.48, "highest_NQR_line_MHz": 1.16}, "Br1": {"Vzz_1e21_V_per_m2": 4.05, "asymmetry": 0.93, "Vzz_axis": "at 16° to its shortest bond (to Sr)", "isotope": "79Br", "quadrupole_coupling_size_MHz": 30.2, "highest_NQR_line_MHz": 17.2}, "Br2": {"Vzz_1e21_V_per_m2": 4.25, "asymmetry": 0.6, "Vzz_axis": "at 28° to its shortest bond (to Sr)", "isotope": "79Br", "quadrupole_coupling_size_MHz": 31.7, "highest_NQR_line_MHz": 16.8}, "Br3": {"Vzz_1e21_V_per_m2": 4.79, "asymmetry": 0.65, "Vzz_axis": "towards a neighbouring Sr", "isotope": "79Br", "quadrupole_coupling_size_MHz": 35.8, "highest_NQR_line_MHz": 19.1}}}, "ground_state": {"method": "r²SCAN+rVV10", "program": "dft", "energy_above_hull_meV_per_atom": 58, "magnetic_order": "none"}, "notes_on_the_results": {"notes": ["By Löwdin's projections, Br1's p orbital along the axis of Vzz holds 1.81 electrons, and the two across it 1.88 each on average; Br2's p orbital along the axis of Vzz holds 1.81 electrons, and the two across it 1.88 each on average; Br3's p orbital along the axis of Vzz holds 1.81 electrons, and the two across it 1.88 each on average. These counts move charge from anions to cations, so they compare only between sites with like neighbours, and to about 0.03 electron. In our tests an imbalance of under 0.2 electron followed the gradient poorly.", "Where the asymmetry is near 1, Vzz's sign and axis say little."]}, "run_times": {"this_property": ["r²SCAN+rVV10 single point with electric field gradients (20 atoms, 60 k-points): 35 s on 16 vCPUs (Intel Xeon).", "r²SCAN+rVV10 single point (20 atoms, 60 k-points): 41 s on 16 vCPUs (Intel Xeon).", "Together these used 20 vCPU-minutes."]}}